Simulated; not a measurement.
{"formula": "GaAsO4", "space_group": "P3_121", "property": "Seebeck coefficient against doping and temperature", "of": {"carriers": "electrons"}, "method": {"name": "Boltzmann equation at a constant relaxation time, on HSE06's bands with spin–orbit coupling, as our own script fitted them to its levels and r²SCAN's", "program": "The DFT code and BoltzTraP2 26.3.1", "known_error": "In our only tests with gaps over 1 eV in r²SCAN, on three oxides and TiCoSb, whose gaps reach 2.2 eV, it fell short of all 14 measured coefficients, typically by a third. Our checks add no k-points between the lines that a note describes, so a value can occasionally be off by several times what they show, above all where many bands cross near an edge, as in a supercell."}, "notes": ["Each mass is that of one parabolic band with as many electrons and the same conductivity or Seebeck coefficient.", "The values without an axis are for grains of all orientations side by side.", "While one sign of carrier conducts, the coefficient depends on how the relaxation time changes with energy, and not on its length. The second set of values has scattering in proportion to the density of states, which in doped crystals missed measurements by more, nearly always falling short, and sometimes had the wrong sign.", "The highest power factor is sought among the dopings of 10¹⁷ to 10²¹ per cm³ that give the coefficient the carriers' own sign, and leave the Fermi level within 0.5 eV of the gap.", "Doping only moves the Fermi level in the static crystal's bands, which is crude at 10²¹ per cm³. Phonon drag and polarons are left out, and whether the crystal can be so doped or so heated isn't calculated.", "The remaining notes are on the crystal's structure and ground state.", "The gap in r²SCAN is typically 20 to 30% too narrow, by our tests."], "values": {"net_doping_per_cm3": [1e+18, 1e+19, 1e+20, 1e+21], "seebeck_coefficient_microvolt_per_K": {"300 K": [-384, -196, -60, null], "600 K": [-475, -280, -111, null], "900 K": [-528, -332, -151, null]}, "seebeck_coefficient_with_scattering_by_density_of_states_microvolt_per_K": {"300 K": [-340, -156, -37, null], "600 K": [-428, -234, -76, null], "900 K": [-479, -283, -109, null]}, "seebeck_coefficient_by_axis_microvolt_per_K": {"a": {"300 K": [-384, -196, -60, null], "600 K": [-475, -280, -111, null], "900 K": [-528, -332, -151, null]}, "c": {"300 K": [-385, null, -60, null], "600 K": [-475, -280, -111, null], "900 K": [-528, -332, -151, null]}}, "conductivity_over_relaxation_time_1e18_per_ohm_m_s": {"300 K": [0.065, 0.64, 6.1, null], "600 K": [0.063, 0.63, 6.0, null], "900 K": [0.061, 0.61, 5.9, null]}, "conductivity_over_relaxation_time_by_axis_1e18_per_ohm_m_s": {"a": {"300 K": [0.062, 0.62, 5.9, null], "600 K": [0.061, 0.6, 5.8, null], "900 K": [0.059, 0.59, 5.7, null]}, "c": {"300 K": [0.069, null, 6.6, null], "600 K": [0.068, 0.67, 6.5, null], "900 K": [0.066, 0.66, 6.4, null]}}, "fermi_level_above_the_conduction_band_bottom_eV": {"300 K": [-0.05, 0.02, 0.17, null], "600 K": [-0.16, -0.03, 0.16, null], "900 K": [-0.28, -0.1, 0.14, null]}, "conductivity_mass_in_electron_masses": {"300 K": [0.44, 0.44, 0.46, null], "600 K": [0.45, 0.45, 0.47, null], "900 K": [0.46, 0.46, 0.48, null]}, "seebeck_mass_in_electron_masses": {"300 K": [0.43, 0.43, 0.44, null], "600 K": [0.43, 0.43, 0.44, null], "900 K": [0.44, 0.44, 0.44, null]}, "highest_power_factor_over_relaxation_time_1e10_W_per_m_K2_s": {"300 K": 2.7, "600 K": 7.5, "900 K": 14}, "doping_at_that_power_factor_per_cm3": {"300 K": 2e+19, "600 K": 7e+19, "900 K": 1e+20}, "seebeck_coefficient_at_that_power_factor_microvolt_per_K": {"300 K": -133, "600 K": -134, "900 K": -136}, "gap_of_these_bands_eV": 5.41}, "structure": {"cell": {"a": 4.999, "c": 11.439}, "sites": [["Ga", "3a", 0.451, 0, "1/3"], ["As", "3b", 0.4491, 0, "5/6"], ["O", "6c", 0.0801, 0.6825, 0.2836], ["O", "6c", 0.1014, 0.7044, 0.7949]], "relaxed_in": "r²SCAN", "starting_structure": "a measured one from the Crystallography Open Database"}, "ground_state": {"method": "r²SCAN", "program": "dft", "energy_above_hull_meV_per_atom": 0, "magnetic_order": "none"}, "notes_on_the_results": {"notes": ["The bands are r²SCAN's, corrected by a fit to HSE06's own levels at 37 k-points. Near the edges the fit misses a point that is left out of it by about 3 meV, on average.", "The bands have a gap of 5.41 eV, against a gap of 4.14 eV in r²SCAN with spin–orbit coupling.", "Within 0.3 eV of their bottom, the conduction bands have minima at Γ (one valley).", "The sums count the calculated bands' states within 1.2 eV of the band edges, with BoltzTraP2's limit on the Fermi function's argument (fd._FD_XMAX) set to 60. For the second set, our script finds the mean squared velocity at each energy in bins of 0.005 meV, on up to eight randomly shifted k-meshes.", "BoltzTraP2 interpolated the bands from 205 k-points that symmetry leaves distinct, and misses further points near the edges by about 2 meV. The crystal's lattice planes lie up to 11.4 Å apart, so each k-point near a band edge was put on a line of 12 across the zone, at right angles to those planes. As a check, the sums were repeated with lines of half as many, and with a Fourier series that is smoother from one line to the next, each time with other random shifts. That changes the given tables of Seebeck coefficients and conductivities by 5% or less, with a coefficient's size taken as at least 86 μV/K and at most 500. Any that it changes by over 5%, or doesn't give, is null, as is an axis's coefficient wherever its conductivity is. So is any mass or power factor that rests on one, or itself changes by over 10%, or whose best doping isn't settled.", "A Seebeck coefficient is also null where the Fermi level would lie over 0.5 eV beyond the gap, which wasn't calculated."]}, "run_times": {"this_property": ["r²SCAN+SOC single point with band energies, 7 runs (18 atoms, 50 k-points): from 16 s (bands at 4 k-points) to 2.2 min (bands at 71 k-points) on 16 vCPUs, summing to 6.6 min.", "Gaussian-process model of a hybrid's correction to the bands, 3 runs: 1 s each on 4 vCPUs (AMD EPYC), summing to 3 s.", "HSE06+SOC single point with band energies, 5 runs (18 atoms, 36 k-points, bands at 6 k-points, light settings): 2.4 to 2.9 min each on 32 vCPUs (AMD EPYC), summing to 13 min.", "BoltzTraP2, band interpolation and Boltzmann transport, 3 runs (18 atoms, 34 bands): from 76 s (136 irreducible k-points) to 84 s (205 irreducible k-points) on 4 vCPUs (AMD EPYC), summing to 3.9 min.", "BoltzTraP2, band interpolation and search for valleys (18 atoms, 34 bands, 69 irreducible k-points): 5 s on 4 vCPUs (AMD EPYC).", "Together these used 9.0 vCPU-hours."]}}